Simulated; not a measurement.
{"formula": "Cu2HgSiS4", "space_group": "Pmn2_1", "property": "doping limits", "method": {"name": "r²SCAN supercells of the charged native defects, at one k-point, corrected for their size, and set against HSE06's band edges", "program": "VASP 6.6.1, with our DFT code for the band edges and the permittivity, and pydefect 0.10.1 for the correction", "known_error": "Where two crystals' limits differed by 0.75 eV or more, the one with the lower value had reached the higher measured carrier density in 26 of 26 p-type pairs, mostly against three oxides, and 36 of 47 n-type ones, and in wide gaps the limits can be too hopeful by 0.7 eV or more."}, "notes": ["The limits are from vacancies of Cu, Hg, Si and S; the vacancy of a whole SiS₄ ion; interstitial Cu, Hg, Si and S; the antisites S on Cu, S on Hg, S on Si, Cu on S, Hg on S, Hg on Cu, Si on Cu, Si on Hg, Cu on Hg, Cu on Si and Si on S. Net charges are in brackets, with any spin. With its electrons paired, each is taken at its usual charges, or, if it has none, at growing charges of both signs, up to one that is too great for it, and beyond 4 only as far as its ions' full charges lead. Unpaired electrons are tried where one of those states has a level for them. A listed state needn't be the defect's stable one anywhere in the gap, and at a high charge may include carriers that the host traps beside it. No molecular ion was calculated as an interstitial. The supercell has 64 atoms, and its images lie 11.8 Å apart. There, at one mean-value k-point, away from Γ, VASP relaxed 108 defect structures with PBEsol, and then, with r²SCAN, each defect's best at each charge that it held. A relaxation stops, often at its first step in the second functional, once it is predicted to gain under 4 meV more in the first or 8 meV in the second, and that gain is counted. One that runs out of steps may have up to 50 meV left. The size correction (after Kumagai and Oba) uses a static permittivity of 10.2 to 15.0 by axis.", "A limit is the Fermi level at which the first of these native defects costs nothing, and says nothing of whether a dopant dissolves or is shallow.", "The remaining notes are on the crystal's structure and ground state.", "r²SCAN puts Cu's and Ag's filled d levels too high, so such a compound's gap is typically 0.6 to 1.1 eV too narrow, and can close."], "values": {"host_band_gap_eV": 1.64, "p_type_limit_above_valence_band_eV": 0.16, "n_type_limit_below_conduction_band_eV": 0.68, "growth_for_these_limits": "the best for each doping"}, "structure": {"cell": {"a": 7.609, "b": 6.447, "c": 6.266}, "sites": [["Cu", "4b", 0.2489, 0.1734, 0], ["Hg", "2a", 0, 0.3478, 0.4948], ["Si", "2a", 0, 0.6813, 0.0055], ["S", "2a", 0, 0.3576, 0.0893], ["S", "2a", 0, 0.7116, 0.6647], ["S", "4b", 0.2228, 0.8407, 0.1362]], "relaxed_in": "r²SCAN", "starting_structure": "a calculated one from the Materials Project"}, "ground_state": {"method": "r²SCAN", "program": "our DFT code", "energy_above_hull_meV_per_atom": 0, "magnetic_order": "none"}, "notes_on_the_results": {"notes": ["Aligned by the mean electrostatic potential, HSE06's valence-band top lies 0.72 eV below r²SCAN's, and its conduction-band bottom 0.17 eV above r²SCAN's, whose gap is 0.75 eV with the supercell's settings. These values leave out spin–orbit coupling, which hardly changes the ground state's gap. The chemical potentials are bounded by the crystal's competing phases, calculated in our DFT code with r²SCAN at 0 K. Any lower form of its own formula is ignored.", "p-type limit: 0.16 eV, counted from the valence-band top into the gap. With the Fermi level there, Hg on Cu (+) costs nothing. By HSE06's edges that is too near the edge to tell whether p-type doping is hindered. This is in the growth that favours p-type doping most, with chemical potentials, counted from the elements at 0 K, of −0.38 eV for Cu, −0.04 eV for Hg, −1.40 eV for Si and −0.44 eV for S, in equilibrium with solid HgS from the Materials Project, solid SiS₂ from the Materials Project and solid Cu₃SiS₄ from Alexandria. The limit depends on how stable solid Cu₃SiS₄ really is, for which only a predicted structure was used.", "In that growth, with the Fermi level at the valence-band top, the formation energies, in the order in which the donors would pin it, are −0.16 eV for Hg on Cu (+), 0.52 eV for Hg on S (2+), 0.82 eV for Si on Cu (3+), 0.93 eV for Si on Hg (2+), 0.50 eV for interstitial Cu (+), 1.17 eV for interstitial Hg (2+), 1.30 eV for the S vacancy (2+), 3.10 eV for the SiS₄ vacancy (4+), 2.47 eV for S on Si (2+), 2.48 eV for interstitial Si (2+), 1.46 eV for Hg on S (+, spin 1/2), 1.81 eV for Si on Hg (+, spin 1/2), 1.85 eV for Cu on S (+), 1.96 eV for interstitial Hg (+, spin 1/2), 2.08 eV for S on Cu (+), 2.70 eV for S on Si (+, spin 1/2) and 3.45 eV for interstitial Si (+, spin 1/2). Hg on Cu (+) has 4 S at 2.51 to 2.56 Å, where Cu had 4 S at 2.30 Å.", "n-type limit: 0.68 eV, counted from the conduction-band bottom into the gap. With the Fermi level there, the Cu vacancy (−) costs nothing. This is in the growth that favours n-type doping most, with chemical potentials, counted from the elements at 0 K, of −0.34 eV for Cu, 0.00 eV for Hg, −1.36 eV for Si and −0.48 eV for S, in equilibrium with elemental Hg, solid HgS from the Materials Project and solid Cu₃SiS₄ from Alexandria. The limit depends on how stable solid Cu₃SiS₄ really is, for which only a predicted structure was used.", "In that growth, with the Fermi level at the conduction-band bottom, the formation energies, in the order in which the acceptors would pin it, are −0.68 eV for the Cu vacancy (−), −0.67 eV for Cu on Hg (−), −0.77 eV for the Hg vacancy (2−), 0.08 eV for Cu on Si (2−, spin 1/2), 0.29 eV for Cu on Si (3−), 1.46 eV for the Si vacancy (4−), 1.18 eV for the Si vacancy (3−, spin 1/2), 3.37 eV for Cu on S (4−, spin 1/2), 2.59 eV for Cu on S (3−), 3.57 eV for Hg on S (4−), 1.82 eV for the S vacancy (2−), 2.99 eV for Hg on S (3−, spin 1/2), 2.33 eV for interstitial S (2−), 1.26 eV for the S vacancy (−, spin 1/2), 2.54 eV for Cu on S (2−, spin 1/2), 2.67 eV for Hg on S (2−), 3.23 eV for Si on S (2−), 2.10 eV for Cu on S (−), 2.19 eV for Hg on S (−, spin 1/2), 2.46 eV for interstitial S (−, spin 1/2) and 3.11 eV for Si on S (−, spin 1/2). Where a defect costs more at a greater charge, by these energies it never takes that charge with the Fermi level in the gap. For a lower form of Hg on S (4−) there is only a rough estimate from PBEsol, by which it would pin the Fermi level later. Around the Cu vacancy (−), its 4 nearest S (at first 2.30 Å away) move about 0.05 Å inwards.", "The S vacancy (+), the SiS₄ vacancy (3+), interstitial Si (4+), interstitial Si (3+), S on Cu (3+), S on Cu (2+), S on Hg (4+), S on Hg (2+), S on Hg (3+), S on Hg (+), Cu on S (3+), Cu on S (2+), Hg on S (4+), Hg on S (3+) and the Hg vacancy (−) are left out, since each doesn't hold that charge here, and takes electrons from the valence band or from distant atoms. Whether a defect holds a charge was tested only in PBEsol or r²SCAN, so a state that is left out might be held with the Fermi level between r²SCAN's band edge and HSE06's. The p-type limit lies beyond r²SCAN's own band edge, so such a state could pin the Fermi level sooner. A hole or an electron in a wide orbital that is made of a band's own states is taken to move with that band's edge from r²SCAN to HSE06. The formation energies above include that change, which is 0.34 eV for the S vacancy (2−), 0.17 eV for Cu on S (2−, spin 1/2), 0.17 eV for Cu on S (4−, spin 1/2) and 0.34 eV for Hg on S (2−)."]}, "run_times": {"this_property": ["Our DFT code, r²SCAN single point (16 atoms, 36 k-points): 13 s on 4 vCPUs (AMD EPYC).", "Our DFT code, HSE06 single point with band energies (16 atoms, 54 k-points, bands at 2 k-points): 2.4 min on 16 vCPUs (AMD EPYC).", "Our DFT code, r²SCAN single point with band energies (16 atoms, 64 k-points, bands at 4 k-points): 13 s on 4 vCPUs (AMD EPYC).", "Our DFT code, r²SCAN DFPT Γ-point phonons, permittivity and Born charges with their ground state (16 atoms, 120 k-points, 504-point k-mesh for the density and further k-points of its own for the field's response): 3.1 min on 16 vCPUs (AMD EPYC).", "pydefect, finite-size charge corrections, 146 runs: 2 to 3 s each on 4 vCPUs, summing to 5.1 min.", "Its runs, timed or not, include those on the perfect crystal, and any on an element, but not those behind its hull of competing phases."]}}